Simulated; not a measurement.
{"step": "MoO2Br2* → MoO2Br* + Br*", "covered_by": "N(CH3)2*, 5 in the cell, or 4.0 a nm²", "face": "tetragonal MoSi₂(112)", "about": "Part of a network of reactions for the thermal atomic layer deposition of MoSi2 on itself. The slab was cut from the crystal at rev-vdW-DF2's lattice (a = 3.215, c = 7.867 Å), and is 8.3 Å thick, with its lowest 57% of atoms held and Si outermost. In rev-vdW-DF2 it had the lowest surface energy of 19 endings of 9 low-index faces that aren't polar, each in its smallest cell, at chemical potentials midway between those of the film's equilibria with its two neighbouring solids. In rev-vdW-DF2's tests of this slab with Cl, CO and an adatom, a finer k-mesh than the energies' moved an energy of adsorption by up to 0.02 eV (1.8%), a wider cell (where the site was the same) by 0.03 eV (2.3%), and more held layers by 0.09 eV (7.4%), where the percentages are of those energies' mean size. Its outer atoms shift off their symmetric places, in patterns that lie within 0.02 eV a cell of one another. The film is taken to be this form of the crystal, though it may grow in another, or be amorphous.", "method": "Plane-wave PAW DFT in our DFT code. rev-vdW-DF2 made the structures and vibrations, from starts that learned potentials proposed, and r²SCAN+rVV10, optB88-vdW and RPBE are single points on those structures. optB88-vdW is close kin to rev-vdW-DF2, so their agreement shows little. RPBE has no dispersion, so it binds large fragments too weakly, to the slab and to each other. A star marks what is adsorbed. Energies are electronic, with no zero-point energy unless they say so. PET-MAD ran with D3 dispersion. The slab is Mo24Si60, with its lowest 48 atoms held, in a cell of 1.24 nm² by 25 Å, with a dipole correction. Its k-mesh is 2×2 shifted for structures and 3×3 for energies, which are extrapolated from a Gaussian smearing of 0.2 eV. Each energy had a search for lower electronic states. rev-vdW-DF2's also tested for a magnet, and the other methods have spin only where it found one. In a bond or a structure the slab's atoms are marked (s) and the layer's (l), and z is from the slab's highest atom under the layer alone. Atoms count as bonded within 1.22 times the sum of their covalent radii plus 0.1 Å, and hollows of different stacking aren't told apart. Wavenumbers are with the slab held still, so by the reduced mass the stretch of a bond to one of its atoms is too low, by up to about half where that atom is much the lighter. The layer is held still too, so the stretch of a heavy atom's bond to one of its light atoms can be several times too low. The layer's copies are spectators, and whatever the equation names is added to them. Every structure has that same count, which stay whole on the slab but are arranged anew, and its energy is taken against the layer alone, as its own search arranged it, which needn't be the lowest way. What is added can squeeze the spectators into the rest of a small cell, which can cost more than on a wide face at this coverage. Only a metal atom that is added, bare or in a complex, may bond to spectators, and not if one of its ligands is their like. Any other bond to one counts as another species, and so as another step. Whether such a layer would form, or last at a process's temperature, isn't tested here. Each reactant and product is at its lowest found, in a cell of its own with the whole layer. But MoO2Br2* was sought by landing the free molecule, so a lower form may lie behind a barrier. A path may pass through such a form, and the values still count from the given one.", "the_layer_alone_in_rev-vdW-DF2": {"copies_by_their_bonds": {"N to 1 Si": 5}}, "search": "The learned potential PET-MAD began 18 scans and 40 guesses with the bonds half made, tried tops in 80 further arrangements of the spectators, and refined the lowest. Another search began from a low pose of MoO2Br2* that DFT had relaxed. DFT tried only the lowest few paths, and a lower one may exist. Moves between sites, of the spectators too, are taken to be faster than the step.", "known_errors": ["Against 15 barriers of small molecules on Ru, Rh, Ir and NiAl, derived from measurements (three are those of functionals that match molecular beams, one of them RPBE), the mean absolute error was 0.41 eV (46% of the mean size) in rev-vdW-DF2, 0.50 (55%) in r²SCAN+rVV10, 0.35 (39%) in optB88-vdW and 0.16 (18%) in RPBE. On average rev-vdW-DF2 put the 7 from the gas 0.56 eV (77%) too low, the 5 splittings on the surface 0.29 eV (31%) too low and the 3 recombinations 0.28 eV (22%) too high. In rev-vdW-DF2, 29 differences between them of over 0.2 eV (0.87 on average) were 58% off, and 86% had the right sign. So rev-vdW-DF2 missed our pass mark (0.2 eV and 25%, with differences under 50% off and 85% right in sign). RPBE met it. Trends between faces are barely tested. No measured case had a halogen, a precursor or a large ligand, or was on Mo or a silicide.", "In all 26 whole reactions that were checked against tabulated enthalpies (of metal halides, carbonyls and RuO₄), all four methods put the way from the gaseous precursor to the film too far uphill, by a mean 1.6 to 1.9 eV a molecule (47% to 57% of the mean size). Their spread doesn't show this error, and how it's shared among the steps is unknown.", "That check is of clean faces. Among spectators only two values were checked, water's binding among O on Ru and CO's barrier to burning among O on Rh (with 0.44 of a layer, against the measured 0.5), and the mean absolute error was 0.18 eV (20% of the mean size) in rev-vdW-DF2, 0.33 (37%) in r²SCAN+rVV10, 0.18 (21%) in optB88-vdW and 0.27 (30%) in RPBE. These are too few for a pass.", "A lower arrangement may exist. A fragment that is no step's reactant has seldom had such a start.", "Of 161 random states and tops on covered faces, a search twice as long from another seed found one lower by over 0.1 eV for 29 (18%), by 1.12 eV at most, and only a higher one for 25. It found one for 1 of the 2 that had none.", "In 14 random cases with no spin in the narrower cells, VASP's r²SCAN+rVV10 gave the saddles' heights over their two ends within 0.008 eV of this program's on average (1.0% of their mean size), and 0.04 eV at worst."], "outcome": "The top is a saddle that was converged on DFT's forces, with a negative curvature along its mode. DFT relaxations from its two sides gave the structures before and after it. Those could stop at 0.05 eV/Å, so either may be a shelf and no true minimum.", "top_above_the_reactants_eV": {"covered": {"rev-vdW-DF2": 0.29, "r²SCAN+rVV10": 0.35, "optB88-vdW": 0.24, "RPBE": 0.29, "range": "0.11 eV, 38% of their mean size (0.11 eV without RPBE)"}, "clean": {"rev-vdW-DF2": 0.11, "r²SCAN+rVV10": -0.08, "optB88-vdW": 0.15, "RPBE": 0.11}}, "top_above_the_free_molecule_eV": {"covered": {"rev-vdW-DF2": -2.27, "r²SCAN+rVV10": -2.85, "optB88-vdW": -2.47, "RPBE": 0.47, "range": "3.32 eV, 165% of their mean size (0.58 eV without RPBE)", "signs": "differ, but only by RPBE's"}, "clean": {"rev-vdW-DF2": -2.93, "r²SCAN+rVV10": -3.42, "optB88-vdW": -2.95, "RPBE": -1.32}}, "rise_of_the_top_from_the_clean_face_eV": {"rev-vdW-DF2": 0.66, "r²SCAN+rVV10": 0.57, "optB88-vdW": 0.48, "RPBE": 1.79, "range": "1.31 eV, 150% of their mean size (0.18 eV without RPBE)", "signs": "agree"}, "rates": {"about": "By transition-state theory, at kT/h over the highest in free energy of the top and the two sides, with no tunnelling, diffusion or count of equivalent paths. Where two fragments meet, a constant is per site, and is to be multiplied by both coverages. The adsorbate's atoms vibrate harmonically on a rigid slab, with imaginary modes and those under 50 cm⁻¹ raised to that, which understates the entropy of what is loosely bound. They leave out the layer's own vibrations and the entropy of its arrangements. The products apart have no energy here, so no rise to them is counted.", "°C": [200, 300, 400], "forward": {"rev-vdW-DF2_zero_point_change_to_the_top_eV": -0.01, "rev-vdW-DF2_prefactor_over_the_top_at_300_°C_per_s": "2.9e+12", "log10_rate_constant_per_s": {"rev-vdW-DF2": [9.4, 10.0, 10.4], "r²SCAN+rVV10": [8.9, 9.5, 10.0], "optB88-vdW": [10.0, 10.4, 10.7], "RPBE": [9.5, 10.0, 10.4], "range": [1.1, 0.9, 0.7], "range_without_RPBE": [1.1, 0.9, 0.7]}}, "from_the_gas": {"about": "Of an ideal gas that is trapped at every collision, and then either leaves or takes this step, on 15 sites a nm². It assumes a free way to where the path begins, which may be a ready hole in the layer, so the real chance may be orders of magnitude lower.", "collisions_per_site_and_s_at_10_Pa": [4800.0, 4300.0, 4000.0], "log10_chance_per_collision_if_the_way_in_is_free": {"rev-vdW-DF2": [0.0, 0.0, 0.0], "r²SCAN+rVV10": [0.0, 0.0, 0.0], "optB88-vdW": [0.0, 0.0, 0.0], "RPBE": [-12.6, -11.5, -10.8], "range": [12.6, 11.5, 10.8], "range_without_RPBE": [0.0, 0.0, 0.0]}}}, "in_rev-vdW-DF2": {"apart": {"MoO2Br2*": "Mo to 2 Mo and 5 Si; Br to 1 Si; O to 1 Mo and 1 Si; O to 2 Si"}, "along_the_path": {"before": {"eV_against_the_top_on_the_structures_mesh": -0.23, "parting_Mo1–Br3_Å": 2.75, "bonded": "Mo to 2 Mo and 5 Si; Br to 1 Si; O to 1 Mo and 1 Si; O to 2 Si"}, "top": {"eV_against_the_top_on_the_structures_mesh": 0.0, "parting_Mo1–Br3_Å": 3.55, "bonded": "Mo to 2 Mo and 5 Si; Br to 1 Si; O to 1 Mo and 1 Si; O to 2 Si"}, "after": {"eV_against_the_top_on_the_structures_mesh": -0.03, "parting_Mo1–Br3_Å": 3.92, "bonded": "Mo to 2 Mo and 5 Si; Br to 1 Si; O to 1 Mo and 1 Si; O to 2 Si"}}, "at_the_top": {"bonds_to_the_slab_Å": {"Mo1–Si(s)": [2.5, 2.56, 2.6, 2.68, 2.95], "Mo1–Mo(s)": [2.97, 3.1], "Br3–Si(s)": [2.34], "O4–Si(s)": [1.74], "O4–Mo(s)": [2.12], "O5–Si(s)": [1.74, 1.76]}, "own_bonds_Å": {"Mo1–Br2": 2.54, "Mo1–O4": 2.1, "Mo1–O5": 2.23}, "bader_charge_e": -3.05, "bader_charges_e": {"Mo1": 0.91, "Br2": -0.5, "Br3": -0.6, "O4": -1.31, "O5": -1.55}, "work_function_eV": {"the_layer_alone": 3.76, "with_it": 4.43}, "wavenumbers_cm-1": "57 84 87 107 123 148 163 192 236 332 347 408 517 555 625", "to_the_nearest_spectators_Å": ["Br2–H(l) 2.59", "Br2–H(l) 2.68", "Br3–H(l) 2.71"], "structure_Å": "Mo1 0.00 0.00 0.51; Br2 0.47 0.24 2.99; Br3 -2.94 1.01 2.22; O4 1.29 -1.65 0.39; O5 -1.15 -1.82 1.07; Si(s) -0.04 -0.18 -1.98; Mo(s) 2.37 -0.89 -1.26; Mo(s) -0.75 2.22 -1.31; Si(s) -1.74 -1.73 -0.57; Si(s) 1.68 1.54 -0.64; Si(s) 0.18 -2.93 0.76; Si(s) -2.44 0.72 -0.04; H(l) -0.62 2.48 2.31; H(l) 2.79 -0.62 1.96; H(l) -5.06 2.58 2.84"}}, "notes": ["Where a top lies below the reactants or the products, the barrier is only the rise to the higher of those.", "In RPBE the reactant lies above the free molecule at this structure, so barriers and rates from that state mean little there."], "doubts": ["The barrier to getting through the layer from the gas has no estimate here, and may be what limits this step.", "Some of these results are doubtful; see the notes after them."], "notes_on_the_results": {"doubts": ["MoO2Br2*, with the layer, moves an atom of the slab by about 1.32 Å, so it doesn't simply lie on the face as that was cut.", "In rev-vdW-DF2 3 of 5 starts of MoO2Br2* on the clean face didn't stay as they were. The lowest of those became MoO2* + 2 Br*, 1.08 eV below the given state, which may be short-lived.", "On a rigid slab the saddle has no imaginary mode, so its lowest one is left out of the rates.", "The top, with the layer, moves an atom of the slab by about 1.4 Å, so it doesn't simply lie on the face as that was cut."]}, "run_times": ["a search for a fragment's layers with the learned potential PET-MAD (165 atoms): 3,953 s on 16 vCPUs (AMD EPYC).", "anneals by molecular dynamics, and relaxations with a learned potential, and not DFT (129 atoms): 100 s on one shared H100.", "relaxations with a learned potential, and not DFT (129 atoms): 2 s on one shared H100.", "rev-vdW-DF2 relaxation of a slab in our DFT code, 5 runs (129 atoms): 160 to 235 s each on 16 vCPUs (AMD EPYC).", "rev-vdW-DF2 single point on a slab in our DFT code, with a search for lower electronic states, 3 runs (129 to 134 atoms): 66 to 264 s each on 16 vCPUs (AMD EPYC, Intel Xeon).", "a search for a fragment's poses with the learned potential PET-MAD (89 atoms): 1,101 s on 16 vCPUs (AMD EPYC).", "a search for a step's saddles with the learned potential PET-MAD, 3 runs (89 to 134 atoms): 1,097 to 2,747 s each on 16 vCPUs (AMD EPYC).", "a search for a fragment's poses among spectators with the learned potential PET-MAD (134 atoms): 2,078 s on 16 vCPUs (Intel Xeon).", "rev-vdW-DF2 search for a saddle and its ends in our DFT code, with the learned potential PET-MAD choosing the steps, 2 runs (134 atoms): 1,119 to 1,297 s each on 16 vCPUs (AMD EPYC, Intel Xeon).", "r²SCAN+rVV10 single point on a slab in our DFT code, with a search for lower electronic states, 2 runs (129 to 134 atoms): 145 to 216 s each on 16 vCPUs (AMD EPYC).", "optB88-vdW single point on a slab in our DFT code, with a search for lower electronic states, 2 runs (129 to 134 atoms): 53 to 65 s each on 16 vCPUs (AMD EPYC).", "RPBE single point on a slab in our DFT code, with a search for lower electronic states, 2 runs (129 to 134 atoms): 33 to 55 s each on 16 vCPUs (AMD EPYC).", "rev-vdW-DF2 force constants of an adsorbate by finite differences in our DFT code (134 atoms): 361 s on 16 vCPUs (AMD EPYC)."]}